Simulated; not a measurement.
{"reaction": "[Bi(NH₃)(H₂O)₇]³⁺ + NH₃ ⇌ [Bi(NH₃)₂(H₂O)₆]³⁺ + H₂O", "what": "Binding of NH₃, to give Bi(III) with 2 × ammonia, at a net charge of +3", "ligand": {"name": "ammonia", "as_a_neutral_molecule": "NH₃", "SMILES_without_its_movable_protons,_and_with_its_donors_numbered": "[NH3:1]"}, "about": "An equilibrium in water at 25 °C and infinite dilution, of the sort that decides what wet etches, cleans and polishes dissolve and keep in solution. A complex here has one central atom, and is given in its lowest form found, with whatever number of bound waters that has. Ions and ligands are crossed to fill series, so many of these species would really precipitate, polymerise or react further, or form too slowly to be seen, and none of that is considered.", "series": ["Binding of NH₃, to give M(III) with 2 × ammonia, at a net charge of +3", "Binding of L, with a charge of 0, to give Bi(III) with 2 × L, at a net charge of +3", "Binding of NH₃, to give Bi(III) with n × ammonia, at a net charge of +3"], "method": {"solvent": "There are two models of the water, both inside a continuum. The fuller one gives each solute 12 explicit outer waters, beyond any that are bound to its centre. The other has no outer waters. The continuum has no hydrogen bonds, and hydrates small or highly charged ions too weakly, so without outer waters a reaction that neutralises charge is often too favourable by many powers of ten.", "structures": "The learned potential OrbMol-v2, with a cheap continuum and corrections from DFT, searched the number of bound waters, the donors, the protons' places, the shape and the conformation. The lowest forms were then relaxed in B3LYP-D4 by PySCF, in C-PCM water with SMD's radii, with def2-SVP on H to F, def2-TZVP on heavier atoms (less the main groups' f functions), and diffuse functions on N, chalcogens and halogens. They were ranked by their free energy in ωB97M-V, the main method, less 8 kJ/mol for each bound water, which is our estimate of its gain from outer waters. The lowest was given outer waters, as were any close second and any likely form with one or two more bound waters, which may last only among outer ones. The lowest of those was then taken, by that method and the potential's vibrations, or by DFT's own where those were in doubt. It's used in every method. The model with no outer waters uses the form from which that cluster was begun, which needn't be its own lowest. Except under its clusters, a species is described below as it is with no outer waters.", "outer_waters": "The learned potential searched about 250 arrangements of the outer waters on that form, and B3LYP-D4 relaxed the whole of the likeliest cluster in which the solute keeps its protons and ligands. Its vibrations are from one-sided differences of DFT's forces, less the potential's estimate of their anharmonic error. A solute X has the chemical potential of X(H₂O)₁₂, less that of (H₂O)₁₂ at a twelfth of the liquid's concentration. One minimum so stands for the liquid's many arrangements. Bound waters may come off as it relaxes, which leaves more than 12 outer ones, and those further ones are subtracted at water's own chemical potential. The solute's conformation isn't searched again among the waters, so it may keep an inner hydrogen bond that they would really open. A free ligand, or an ion with only water's ligands, usually has the mean of two or three independent searches. Any CCSD(T) value with outer waters is ωB97M-V's, plus what CCSD(T) changes in the reaction without them, in which each proton is for this counted as H₃O⁺ less H₂O. There is none if a species has another form among the waters.", "free_energies": "All methods share the terms for nuclear motion: a rigid rotor with B3LYP-D4's unscaled harmonic vibrations, from differences of its forces, with Grimme's free-rotor entropy for modes under about 100 cm⁻¹. Small imaginary wavenumbers, which waters' nearly free turns often give, count as real. The terms include the spin's multiplicity and the symmetry number, which for a complex and its clusters is that of its donors on the nearest ideal polyhedron, halved if it's chiral and its ligand isn't. A linear complex has the whole molecule's, if that is larger. Other forms, conformers and orbital degeneracy aren't counted. Solutes are at 1 mol/L, and water is the pure liquid.", "energies": "Final energies are single points by PySCF, in the def2-TZVPD basis with density fitting, in SMD's continuum of water at 25 °C, with SMD18's radii for Br and I and at least 2 Å for each metal. Elements past Kr have def2's scalar-relativistic core potentials, and there is no other relativity, no spin–orbit coupling and no counterpoise correction. The second continuum is C-PCM, with 1.2 times the van der Waals radii (1.32 Å for H, and at least 2.4 Å for metals) and no surface tensions. The values in a vacuum are on the same structures. There most ions with two or more negative charges don't bind their last electrons, which only the basis holds in. CCSD(T) is a composite estimate of its basis limit in a vacuum, with ωB97M-V's solvation energy added: Hartree–Fock in quadruple zeta, MP2's correlation extrapolated from triple and quadruple zeta (both by PySCF), and Psi4's DLPNO-CCSD(T) less its local MP2 in triple zeta, with its normal cut-offs, but for a tight one on pairs and looser ones on triples. The bases are jun-cc-pV(n+d)Z for H, B to F and Al to Cl, cc-pwCVnZ for the d block, and aug-cc-pwCVnZ less its highest diffuse shell for the heavier p block, with core potentials from Cu on. The d block's outer cores and the heavier p block's d shells are correlated, and other cores are frozen. On 14 small reactions of ours, the local approximation was 0.014 eV (0.6% of their mean size) from canonical CCSD(T) on average, and at most 0.04 eV (3%), and bound every complex a little too weakly.", "water": "With outer waters, a water molecule's chemical potential is the step from (H₂O)₁₂ to (H₂O)₁₃, by the means of about 16 searches of each. Without them, it's that of one molecule in the continuum, at 55.34 mol/L.", "properties": "Charges, spins and Wiberg's bond orders are of ωB97M-V's orbitals in SMD, in intrinsic atomic orbitals that are built on the free atoms' Hartree–Fock orbitals. The frontier levels are that calculation's too, where the lowest empty one is often a diffuse state, and the dipole is about the centre of mass.", "tests": "Of 464 species that were searched again with twice the starts, 13 came out over 14 kJ/mol lower with outer waters, which is 2.5 powers of ten in a constant, and 13 as much higher. The largest fall was 25 kJ/mol. Of 925 searches of outer waters on ions that had several, 1 ended over 25 kJ/mol above their middle one, or the lower of two. Such a stray is left out, but wouldn't be noticed in a complex with a ligand, which nearly always has only one. In 189 reactions with no outer waters, ωB97M-V/def2-QZVPPD was 2.9 kJ/mol from the main method on average (4.2% of their free energies' mean size). In 189 reactions with no outer waters, ωB97M-V by Psi4 was 0.9 kJ/mol from the main method on average (1.3% of their free energies' mean size).", "runs": "The runs below include those on rival forms, whose warnings needn't apply to the forms that are used."}, "results": [{"model": "with 12 outer waters", "equation": "[Bi(NH₃)(H₂O)₇]³⁺ + NH₃ ⇌ [Bi(NH₃)₂(H₂O)₆]³⁺ + H₂O", "known_error": "Against 553 binding constants that were measured, or follow from measured constants, ωB97M-V's values with 12 outer waters were 2.5 powers of ten off on average (50% of their mean size), with a mean error of +1.8. The other methods' average misses were: PBE0-D3(BJ) 3.3, r²SCAN-D4 2.9, CCSD(T) 2.5 (on 131). Between like-charged cases that differ only in the ion or the ligand, the 2741 changes were off by 67% of their measured mean size, and 92% of the 1754 of a power of ten or more had the right sign. Within one oxidation state, the 2708 changes were off by 67% of their measured mean size, and 92% of the 1736 of a power of ten or more had the right sign. The check of ωB97M-V, whose marks were 2 powers of ten, 50% and 85%, was missed. For the 270 with a ligand that we class, like this one, as binding by one donor, the mean error was +0.3, with a standard deviation of 1.9. For the 3 with this ion, the mean error was +3.4. For the 23 with this ligand, the mean error was +1.3, with a standard deviation of 1.1. Too few have this case's charges to give an error for those.", "scatter": "Independent searches of one solute's outer waters scatter by about 6 kJ/mol, which here is a standard deviation of about 1.5 in the value.", "log₁₀ K of binding": {"ωB97M-V": 2.5, "PBE0-D3(BJ)": 2.9, "r²SCAN-D4": 1.6, "CCSD(T)": 2.7}, "agreement": "The 4 methods agree in sign, and span 1.3, or 52% of ωB97M-V's value. They share the structures and the model of the water, whose errors aren't in that spread."}, {"model": "with no outer waters", "equation": "[Bi(NH₃)(H₂O)₇]³⁺ + NH₃ ⇌ [Bi(NH₃)₂(H₂O)₆]³⁺ + H₂O", "known_error": "Against 553 binding constants that were measured, or follow from measured constants, ωB97M-V's values with no outer waters were 9.3 powers of ten off on average (185% of their mean size), with a mean error of +9.3. The other methods' average misses were: PBE0-D3(BJ) 10.0, r²SCAN-D4 10.1, LC-ωPBE-D3(BJ) 10.4, CCSD(T) 9.1 (on 188). Between like-charged cases that differ only in the ion or the ligand, the 2741 changes were off by 121% of their measured mean size, and 93% of the 1754 of a power of ten or more had the right sign. Within one oxidation state, the 2708 changes were off by 120% of their measured mean size, and 93% of the 1736 of a power of ten or more had the right sign. The check of ωB97M-V, whose marks were 2 powers of ten, 50% and 85%, was missed. For the 270 with a ligand that we class, like this one, as binding by one donor, the mean error was +6.9, with a standard deviation of 5.1. For the 3 with this ion, the mean error was +9.9. For the 23 with this ligand, the mean error was +3.0, with a standard deviation of 1.5. Too few have this case's charges to give an error for those.", "log₁₀ K of binding": {"ωB97M-V": 4.7, "PBE0-D3(BJ)": 5.7, "r²SCAN-D4": 4.8, "LC-ωPBE-D3(BJ)": 5.6, "CCSD(T)": 4.9}, "agreement": "The 5 methods agree in sign, and span 1.0, or 21% of ωB97M-V's value. They share the structures and the model of the water, whose errors aren't in that spread.", "in_another_continuum": {"ωB97M-V in C-PCM": 7.1}}], "free_energy's_parts_kJ_per_mol": {"ωB97M-V energy in a vacuum": -42.8, "ωB97M-V SMD solvation": 6.6, "B3LYP-D4 nuclear motion, with spin and symmetry": 9.6, "total with no outer waters": -26.6, "ωB97M-V change to the model with outer waters": 12.2, "total with 12 outer waters": -14.4}, "species": [{"species": "[Bi(NH₃)(H₂O)₇]³⁺", "spin": "singlet", "coordination_number": 8, "shape": "dodecahedral", "bonds_to_the_centre": [{"donor": "NH₃", "B3LYP-D4_lengths_Å": [2.43], "ωB97M-V_bond_orders": [0.43]}, {"donor": "H₂O", "B3LYP-D4_lengths_Å": [2.506, 2.513, 2.522, 2.524, 2.532, 2.638, 2.669], "ωB97M-V_bond_orders": [0.24, 0.24, 0.23, 0.23, 0.22, 0.17, 0.16]}], "ωB97M-V_charges_e": {"Bi": 1.81, "NH₃": 0.27, "H₂O, on average": 0.13}, "most_positive_proton": {"on": "O", "ωB97M-V_charge_e": 0.435, "B3LYP-D4_bond_length_Å": 0.972}, "ωB97M-V_levels_eV": {"highest filled": -10.821, "lowest empty": 0.37}, "ωB97M-V_dipole_D": 2.85, "ωB97M-V_SMD_solvation_energy_kJ_per_mol": -1805.2, "CCSD_T1_diagnostic": 0.011, "B3LYP-D4_zero_point_energy_kJ_per_mol": 543.4, "symmetry_number": 1, "searched": {"relaxations by the learned potential": 264, "constitutions ranked by DFT": 14, "forms that DFT began to relax": 6}, "other_forms": [{"form": "[Bi(NH₃)(H₂O)₆]³⁺", "spin": "singlet", "shape": "pentagonal bipyramidal", "donors": {"NH₃": 1, "H₂O": 6}, "free_energy_above_it_with_no_outer_waters_kJ_per_mol": {"ωB97M-V": 5.6, "PBE0-D3(BJ)": 5.2, "r²SCAN-D4": 9.6, "LC-ωPBE-D3(BJ)": 2.4}}, {"form": "[Bi(NH₃)(H₂O)₅]³⁺", "spin": "singlet", "shape": "pentagonal pyramidal", "donors": {"NH₃": 1, "H₂O": 5}, "free_energy_above_it_with_no_outer_waters_kJ_per_mol": {"ωB97M-V": 12.0, "PBE0-D3(BJ)": 12.8, "r²SCAN-D4": 19.2, "LC-ωPBE-D3(BJ)": 5.7}}], "forms_compared_with_outer_waters": {"about": "Each is from its own search, and as DFT left it. Their free energies are by ωB97M-V and the learned potential's vibrations, and are unsure by about 10 kJ/mol. ", "forms": [{"form": "[Bi(NH₃)(H₂O)₇]³⁺", "spin": "singlet", "shape": "square antiprismatic", "donors": {"NH₃": 1, "H₂O": 7}, "free_energy_kJ_per_mol": 0}, {"form": "[Bi(NH₃)(H₂O)₆]³⁺", "spin": "singlet", "shape": "capped trigonal prismatic", "donors": {"NH₃": 1, "H₂O": 6}, "free_energy_kJ_per_mol": 23}]}, "its_clusters_with_outer_waters": [{"hydrogen_bonds_given_to_the_outer_waters": 14, "hydrogen_bonds_taken_from_them": 4, "ωB97M-V_charge_on_them_e": 0.71, "B3LYP-D4_bonds_to_the_centre_Å": {"NH₃": [2.436], "H₂O": [2.407, 2.464, 2.468, 2.568, 2.687, 2.72, 2.736]}, "ωB97M-V_chemical_potential_less_that_with_no_outer_waters_kJ_per_mol": -34.7}]}, {"species": "NH₃", "spin": "singlet", "most_positive_proton": {"on": "N", "ωB97M-V_charge_e": 0.304, "B3LYP-D4_bond_length_Å": 1.023}, "ωB97M-V_most_negative_donor's_charge_e": -0.91, "ωB97M-V_levels_eV": {"highest filled": -10.225, "lowest empty": 1.528}, "ωB97M-V_dipole_D": 2.06, "ωB97M-V_SMD_solvation_energy_kJ_per_mol": -13.8, "CCSD_T1_diagnostic": 0.0081, "B3LYP-D4_zero_point_energy_kJ_per_mol": 88.7, "symmetry_number": 3, "searched": {"relaxations by the learned potential": 88, "constitutions ranked by DFT": 1, "forms that DFT began to relax": 1}, "its_clusters_with_outer_waters": [{"hydrogen_bonds_given_to_the_outer_waters": 0, "hydrogen_bonds_taken_from_them": 1, "ωB97M-V_charge_on_them_e": -0.11, "ωB97M-V_chemical_potential_less_that_with_no_outer_waters_kJ_per_mol": 13.4}, {"hydrogen_bonds_given_to_the_outer_waters": 0, "hydrogen_bonds_taken_from_them": 1, "ωB97M-V_charge_on_them_e": -0.12, "ωB97M-V_chemical_potential_less_that_with_no_outer_waters_kJ_per_mol": 7.4}, {"hydrogen_bonds_given_to_the_outer_waters": 1, "hydrogen_bonds_taken_from_them": 1, "ωB97M-V_charge_on_them_e": -0.1, "ωB97M-V_chemical_potential_less_that_with_no_outer_waters_kJ_per_mol": 12.0}]}, {"species": "[Bi(NH₃)₂(H₂O)₆]³⁺", "spin": "singlet", "coordination_number": 8, "shape": "dodecahedral", "bonds_to_the_centre": [{"donor": "NH₃", "B3LYP-D4_lengths_Å": [2.439, 2.44], "ωB97M-V_bond_orders": [0.43, 0.43]}, {"donor": "H₂O", "B3LYP-D4_lengths_Å": [2.525, 2.533, 2.617, 2.626, 2.642, 2.659], "ωB97M-V_bond_orders": [0.23, 0.22, 0.18, 0.17, 0.17, 0.16]}], "ωB97M-V_charges_e": {"Bi": 1.75, "NH₃, on average": 0.27, "H₂O, on average": 0.12}, "most_positive_proton": {"on": "O", "ωB97M-V_charge_e": 0.433, "B3LYP-D4_bond_length_Å": 0.972}, "ωB97M-V_levels_eV": {"highest filled": -10.66, "lowest empty": 0.398}, "ωB97M-V_dipole_D": 6.0, "ωB97M-V_SMD_solvation_energy_kJ_per_mol": -1781.7, "CCSD_T1_diagnostic": 0.0109, "B3LYP-D4_zero_point_energy_kJ_per_mol": 576.8, "symmetry_number": 1.0, "searched": {"relaxations by the learned potential": 352, "constitutions ranked by DFT": 24, "forms that DFT began to relax": 13}, "other_forms": [{"form": "[Bi(NH₃)₂(H₂O)₅]³⁺", "spin": "singlet", "shape": "pentagonal bipyramidal", "donors": {"NH₃": 2, "H₂O": 5}, "free_energy_above_it_with_no_outer_waters_kJ_per_mol": {"ωB97M-V": -2.9, "PBE0-D3(BJ)": -2.6, "r²SCAN-D4": 0.4, "LC-ωPBE-D3(BJ)": -6.0}}, {"form": "[Bi(NH₃)₂(H₂O)₄]³⁺", "spin": "singlet", "shape": "pentagonal pyramidal", "donors": {"NH₃": 2, "H₂O": 4}, "free_energy_above_it_with_no_outer_waters_kJ_per_mol": {"ωB97M-V": 3.2, "PBE0-D3(BJ)": 3.7, "r²SCAN-D4": 8.9, "LC-ωPBE-D3(BJ)": -2.8}}], "B3LYP-D4_harmonic_wavenumbers_cm⁻¹": "40i 31 42 48 58 68 72 81 89 91 92 95 109 116 131 133 138 147 160 179 184 191 205 222 232 243 254 322 330 340 351 361 380 420 422 443 444 509 519 576 582 587 603 613 621 1193 1195 1559 1560 1562 1564 1568 1570 1572 1574 1575 1576 3440 3440 3559 3560 3564 3565 3718 3724 3746 3748 3748 3749 3804 3807 3826 3828 3829 3829", "B3LYP-D4_atoms_Å": "Bi 0.000 0.000 0.000; N 0.589 -2.345 0.332; H -0.115 -2.811 0.910; H 1.495 -2.452 0.798; H 0.641 -2.841 -0.563; N 2.100 0.711 1.015; H 1.930 1.302 1.834; H 2.660 1.250 0.348; H 2.666 -0.087 1.322; O 0.145 2.093 -1.581; O -2.486 -0.714 0.397; O 1.803 -0.378 -1.738; O -0.924 -0.931 -2.313; O -0.927 2.064 1.365; O -0.341 -0.495 2.453; H -2.786 -1.350 -0.273; H 2.518 -0.996 -1.508; H -0.589 0.354 2.861; H 0.111 2.922 -1.076; H -1.365 -1.791 -2.215; H -0.328 2.828 1.326; H -2.601 -1.166 1.249; H -1.606 -0.339 -2.670; H 1.343 -0.781 -2.495; H 0.424 -0.815 2.959; H 0.986 2.124 -2.066; H -1.764 2.382 0.989", "forms_compared_with_outer_waters": {"about": "Each is from its own search, and as DFT left it. Their free energies are by ωB97M-V and the learned potential's vibrations, and are unsure by about 10 kJ/mol. ", "forms": [{"form": "[Bi(NH₃)₂(H₂O)₆]³⁺", "spin": "singlet", "shape": "dodecahedral", "donors": {"NH₃": 2, "H₂O": 6}, "free_energy_kJ_per_mol": 0}, {"form": "[Bi(NH₃)₂(H₂O)₅]³⁺", "spin": "singlet", "shape": "pentagonal bipyramidal", "donors": {"NH₃": 2, "H₂O": 5}, "free_energy_kJ_per_mol": 15}]}, "its_clusters_with_outer_waters": [{"hydrogen_bonds_given_to_the_outer_waters": 14, "hydrogen_bonds_taken_from_them": 3, "ωB97M-V_charge_on_them_e": 0.67, "B3LYP-D4_bonds_to_the_centre_Å": {"NH₃": [2.443, 2.462], "H₂O": [2.476, 2.503, 2.585, 2.627, 2.701, 2.776]}, "ωB97M-V_chemical_potential_less_that_with_no_outer_waters_kJ_per_mol": -20.6}], "the_first_cluster's_B3LYP-D4_atoms_Å": "Bi 0.000 0.000 0.000; N 0.259 -2.317 0.730; H 0.171 -2.360 1.752; H 1.159 -2.723 0.447; H -0.484 -2.888 0.322; N 2.232 0.037 1.040; H 2.460 0.992 1.325; H 2.950 -0.269 0.379; H 2.298 -0.554 1.872; O 1.221 2.044 -1.007; O -2.397 -0.919 0.556; O 1.600 -0.857 -1.685; O -1.464 -0.340 -2.245; O -1.805 2.094 0.255; O -0.205 0.580 2.426; H -2.569 -1.688 -0.029; H 2.040 -1.720 -1.489; H -1.116 0.913 2.629; H 0.871 2.854 -0.569; H -1.993 -1.158 -2.088; H -1.236 2.895 0.311; H -2.597 -1.199 1.476; H -2.100 0.419 -2.272; H 1.286 -0.868 -2.619; H -0.105 -0.247 2.971; H 1.060 2.151 -1.976; H -2.271 2.129 -0.615; O -2.758 1.500 2.699; H -2.901 2.295 3.234; H -2.608 1.810 1.769; O -0.243 -3.968 -2.192; H 0.405 -3.245 -2.200; H 0.091 -4.585 -1.523; O 0.816 2.235 -3.723; H 1.564 2.602 -4.217; H 0.738 1.291 -4.008; O -2.945 -1.206 3.265; H -3.039 -0.227 3.232; H -3.782 -1.549 3.612; O -2.950 1.933 -2.218; H -3.906 1.964 -2.371; H -2.535 2.545 -2.885; O -1.626 3.465 -3.992; H -0.716 3.081 -3.933; H -1.529 4.390 -3.719; O 0.424 -0.430 -4.096; H -0.417 -0.460 -3.568; H 0.280 -0.955 -4.897; O 0.143 4.002 0.580; H 0.182 4.969 0.529; H 0.569 3.740 1.437; O -2.574 -2.734 -1.504; H -1.780 -3.278 -1.738; H -3.337 -3.165 -1.917; O 1.284 2.892 2.777; H 0.791 2.039 2.762; H 1.099 3.279 3.647; O 2.744 -3.168 -0.832; H 2.680 -3.953 -1.400; H 3.687 -3.091 -0.616; O -0.306 -1.788 3.690; H -1.290 -1.715 3.714; H -0.024 -1.907 4.609"}], "run_times": ["a search by a learned potential (OrbMol-v2, with a cheap continuum), with single points by B3LYP-D4 in C-PCM water in PySCF, 4 runs (3 to 30 atoms): 18 to 649 s each on 8 vCPUs (AMD EPYC, Intel Xeon).", "relaxation of the likeliest forms by B3LYP-D4 in C-PCM water, in PySCF, 5 runs (20 to 30 atoms): 173 to 933 s each on 8 vCPUs (AMD EPYC).", "a search by a learned potential (OrbMol-v2, with a cheap continuum), with single points and forces by B3LYP-D4 in C-PCM water in PySCF, 2 runs (29 to 30 atoms): 416 to 496 s each on 8 vCPUs (AMD EPYC, Intel Xeon).", "relaxation of the likeliest forms by B3LYP-D4 in C-PCM water, in PySCF, 2 runs (3 to 4 atoms): 17 to 23 s each on 4 vCPUs (AMD EPYC).", "vibrations by B3LYP-D4 in C-PCM water, in PySCF, 2 runs (3 to 4 atoms): 5 to 7 s each on 4 vCPUs (AMD EPYC).", "def2-TZVPD single points in PySCF, in four functionals in SMD water, and in ωB97M-V also in C-PCM and a vacuum, 12 runs (3 to 30 atoms): 11 to 1,306 s each on 4 vCPUs (AMD EPYC).", "vibrations by B3LYP-D4 in C-PCM water, in PySCF, 8 runs (20 to 27 atoms): 246 to 705 s each on 16 vCPUs (AMD EPYC, Intel Xeon).", "a search of outer waters by a learned potential (OrbMol-v2, with a cheap continuum), 7 runs (40 to 63 atoms): 514 to 1,403 s each on 32 vCPUs (AMD EPYC, Intel Xeon).", "relaxation with outer waters by B3LYP-D4 in C-PCM water, in PySCF, 7 runs (40 to 63 atoms): 252 to 1,978 s each on 16 vCPUs (AMD EPYC, Intel Xeon).", "def2-TZVPD single points in PySCF, in three functionals in SMD water, 4 runs (59 to 63 atoms): 821 to 1,033 s each on 32 vCPUs (AMD EPYC, Intel Xeon).", "vibrations with outer waters by B3LYP-D4 in C-PCM water, in PySCF, 9 runs (40 to 63 atoms): 763 to 3,007 s each on 32 vCPUs (AMD EPYC, Intel Xeon).", "def2-TZVPD single points in PySCF, in three functionals in SMD water, 3 runs (40 atoms): 663 to 699 s each on 8 vCPUs (AMD EPYC)."]}